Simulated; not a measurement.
{"formula": "BaCaSn", "space_group": "P6_3mc", "property": "lattice thermal conductivity", "of": {"temperature_K": 300}, "method": {"name": "harmonic phonons by finite displacements in r²SCAN", "program": "Our DFT code for the forces and phonopy 4.13 for the interpolation, with our own scripts for the force constants and sums", "known_error": "In our tests of r²SCAN, 11 of 136 crystals with a measured structure had an imaginary mode, and in 7 crystals whose lowest mode was at 20i to 73i cm⁻¹, VASP's lay within 9 cm⁻¹ of it."}, "notes": ["The values leave out spin–orbit coupling."], "caution": "Some of these results are doubtful; see the notes after them.", "structure": {"cell": {"a": 5.523, "c": 8.543}, "sites": [["Ba", "2a", 0, 0, 0], ["Ca", "2b", "1/3", "2/3", 0.2271], ["Sn", "2b", "1/3", "2/3", 0.7838]], "relaxed_in": "r²SCAN", "starting_structure": "a calculated one from the Open Quantum Materials Database"}, "values": {"conductivity_W_per_m_K": null}, "ground_state": {"method": "r²SCAN", "program": "our DFT code", "energy_above_hull_meV_per_atom": 93, "magnetic_order": "none"}, "notes_on_the_results": {"notes": ["No conductivity was calculated, since the Boltzmann equation needs every phonon to be real.", "With so small a gap the electrons are smeared by 0.15 eV, as a metal's are, which can put some of them across it.", "There are imaginary modes at 1 of the 4 wavevectors that were calculated. The lowest calculated mode is 41i cm⁻¹ at M. It has 47% of its kinetic energy on Ba and 44% on Ca. Ca moves furthest. So the crystal would distort at 0 K, unless zero-point motion prevents it. Heat can make such a structure stable, which harmonic phonons can't show.", "The remaining notes are on the crystal's structure and ground state.", "The crystal lies 93 meV per atom above another structure of this formula, one from the Materials Project in space group Pnma.", "In r²SCAN, a gap as narrow as this crystal's is often half the real one, or less."]}, "run_times": {"this_property": ["Our DFT code, r²SCAN single point (6 atoms, 600 k-points): 15 s on 4 vCPUs (AMD EPYC).", "Our DFT code, r²SCAN single point, 22 runs: from 14 s (6 atoms, 600 k-points) to 1.8 min (12 atoms, 300 k-points) on 16 vCPUs, summing to 20 min.", "phonopy, phonon spectrum and thermal properties from given force constants (6 atoms): 1 s on 4 vCPUs (AMD EPYC).", "phonopy, phonon density of states from given force constants (6 atoms): 1 s on 4 vCPUs (AMD EPYC).", "Together these used 5.4 vCPU-hours."]}}